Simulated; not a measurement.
{"formula": "C12H12Cl4N2Pd", "space_group": "P-1", "property": "orbital make-up of the electronic states", "method": {"name": "r²SCAN+rVV10, with Löwdin's projections of the states", "program": "our DFT code", "known_error": "In our tests on 61 crystals, our DFT code and VASP agreed within 0.05 eV on a centre and 1 point on a share nine times in ten, but another choice of orbitals often changes a share by 10 to 60% of itself, and typically moves a centre by 0.1 eV, or by 0.3 for an early metal's d and 0.7 for a metal's p."}, "notes": ["Our DFT code projects the states on free atoms' orbitals, made orthogonal by Löwdin's method, and our own script averages over energy, so counts and shares are approximate.", "A shell's centre is the mean energy of the middle 80% of its filled states, over all its element's atoms, and its marks are the means around their 10% and 90% points. Its count includes its share of the bonds, so a formally empty shell has one too.", "Energies are from the valence-band top, and states are counted down to −12 eV. A shell may have gaps between its marks, so its centre is a mean and needn't be a level. Weight in a distant band can pull a mark far out, and the centre too.", "The shares of the highest filled and the lowest empty state are means over any states that are degenerate with them. Those within 0.3 eV can differ, since a flatter band nearby can outweigh that state.", "The rest of the states lies in shells that aren't named, such as most elements' outer s, or in no orbital, as between the atoms. Most metals' empty p shells aren't projected on, so their neighbours' counts and shares take in part of that weight."], "caution": "Some of these results are doubtful; see the notes after them.", "values": {"filled_shells": {"N 2p": {"electrons_per_atom": 3.0, "centre_eV": -6.84, "lower_mark_eV": -10.0, "upper_mark_eV": -3.0}, "H 1s": {"electrons_per_atom": 0.6, "centre_eV": -6.56, "lower_mark_eV": -9.9, "upper_mark_eV": -4.1}, "Pd 4d": {"electrons_per_atom": 8.7, "centre_eV": -1.48, "lower_mark_eV": -4.0, "upper_mark_eV": -0.1}, "C 2p": {"electrons_per_atom": 2.6, "centre_eV": -5.41, "lower_mark_eV": -9.1, "upper_mark_eV": -2.0}, "Cl 3p": {"electrons_per_atom": 5.5, "centre_eV": -2.05, "lower_mark_eV": -3.9, "upper_mark_eV": -0.5}}, "shares_within_0.3_eV_of_the_valence_band_top_percent": {"Pd 4d": 60, "Cl 3p": 30, "C 2p": 6, "the rest": 3}, "shares_within_0.3_eV_of_the_conduction_band_bottom_percent": {"C 2p": 77, "N 2p": 16, "Cl 3p": 2, "Pd 4d": 2, "the rest": 3}, "shares_of_the_highest_filled_state_percent": {"Pd 4d": 58, "Cl 3p": 23, "C 2p": 13, "the rest": 5}, "shares_of_the_lowest_empty_state_percent": {"C 2p": 80, "N 2p": 16, "Cl 3p": 1, "the rest": 2}}, "structure": {"cell": {"a": 6.682, "b": 7.163, "c": 8.048, "alpha": 71.41, "beta": 74.4, "gamma": 78.68}, "sites": [["N", "2i", 0.2104, 0.536, 0.7232], ["H", "2i", 0.1287, 0.7168, 0.4873], ["H", "2i", 0.152, 0.6481, 0.7839], ["H", "2i", 0.2696, 0.4545, 0.3284], ["H", "2i", 0.3001, 0.3523, 0.9533], ["H", "2i", 0.4501, 0.1394, 0.3225], ["H", "2i", 0.4542, 0.0766, 0.8154], ["Pd", "1a", 0, 0, 0], ["C", "2i", 0.1985, 0.5704, 0.5518], ["C", "2i", 0.2777, 0.424, 0.4674], ["C", "2i", 0.2976, 0.3632, 0.8169], ["C", "2i", 0.3711, 0.2402, 0.5591], ["C", "2i", 0.3793, 0.212, 0.7383], ["C", "2i", 0.4572, 0.0924, 0.4632], ["Cl", "2i", 0.079, 0.0592, 0.2417], ["Cl", "2i", 0.2481, 0.7217, 0.0238]], "relaxed_in": "r²SCAN+rVV10", "starting_structure": "a measured one from the Crystallography Open Database"}, "ground_state": {"method": "r²SCAN+rVV10", "program": "our DFT code", "energy_above_hull_meV_per_atom": 179, "magnetic_order": "none"}, "notes_on_the_results": {"notes": ["What a shell has below the lowest energy that is counted, as in the 2s bands of N, O and F, is left out, so its count can be short. That limit may run through a band here, so the marks and centres of N 2p may depend on it.", "The remaining notes are on the crystal's structure and ground state.", "In our tests on crystals of molecules, so narrow a gap in r²SCAN+rVV10 was typically 25 to 40% narrower than HSE06's."]}, "run_times": {"this_property": ["Our DFT code, r²SCAN+rVV10 single point with density of states (31 atoms, 4×4×4 k-mesh, 648-point k-mesh for the density of states): 69 s on 16 vCPUs (AMD EPYC)."]}}